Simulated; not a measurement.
{"material": "amorphous SiO₂/largely crystalline HfO₂ with an oxide layer of 75% Be and 25% Th", "family": "dipole layers between amorphous silica and largely crystalline hafnia", "design": {"dopant": "Be", "codopant": "Th", "share": 25}, "added_cations_1e14_per_cm2": {"Be": 5.44, "Th": 1.81}, "method": "Learned potentials made this structure. NEP89 quenched the two films, and PET-MAD relaxed them, and then, with every mass set to 25 u, melted the middle of the stack at 5000 K, held it at 3200 K for 4.5 ps, cooled it to 1400 K in 9 ps and then to 100 K, and relaxed it. r²SCAN at 500 eV (PAW, Γ point, dipole correction) then relaxed it for up to 12 steps, towards 0.12 eV/Å. Atoms tagged 0 stayed where the potentials put them, and those tagged 2 moved as one body. The undoped stacks' and crystalline oxides' values were calculated beforehand in the DFT code, with the same PAW files. A threshold shift is the vacuum step of a blank, which is the same stack with a layer of HfO₂, less this stack's.", "check_against_measurements": "This method missed its check: for six elements, differences between mean shifts were 0.32 V off, where 0.25 was allowed and predicting no change gives 0.44. That supports a large change's direction, and not its size. The other quantities are unchecked. No measured shift was compared for Be. No measured shift was compared for Th.", "limits": "There is no silicon channel, gate metal or fixed charge, and the layer was put at the interface by hand. The potentials have no explicit long-range electrostatics. PET-MAD's energies favour large dipoles more than r²SCAN's do, so it probably exaggerates differences between layers. The slab's free faces can set its gap. The melt's height is fixed by an assumed volume for each oxide, which the added thickness mostly repeats.", "note": "This is one small glass. Its step scatters from glass to glass by 0.6 to 1.2 V, depending on the layer, so only the mean of many is a prediction. A state's shares are as the DFT code divides it among the atoms, and another division would give other shares.", "zero_of_the_shifts": "The blank only adds HfO₂ to HfO₂, which should shift nothing, yet its vacuum step lies 0.26 ± 0.05 V from that of the stack with no layer, for an unknown cause. So the zero of these shifts is unsure by about that much, and those from the blank were mostly more negative than the measured ones. This layer's mean shift is negative from the blank and positive from the stack with no layer, so the calculation doesn't show which way it moves a threshold.", "threshold_shift_of_all_cells_V": {"mean": -0.109, "standard_error": 0.065, "cells": 127, "mean_from_the_stack_with_no_layer": 0.157}, "r2SCAN": {"vacuum_step_hafnia_less_silica_eV": -1.624, "slab_gap_eV": 3.888, "highest_filled_state_shares": {"O": 0.96, "Si": 0.0, "Hf": 0.04, "Th": 0.0, "Be": 0.0}, "lowest_empty_state_shares": {"O": 0.38, "Si": 0.0, "Hf": 0.57, "Th": 0.05, "Be": 0.0}, "threshold_shift_V": -0.036, "largest_force_left_eV_per_angstrom": 0.274, "dopants": {"Be": {"effective_coordination_number": 3.29, "oxygen_bond_angstrom": 1.606, "share_of_its_oxygens_on_Si": 0.53, "share_of_its_oxygens_on_Hf": 0.59}, "Th": {"effective_coordination_number": 5.17, "oxygen_bond_angstrom": 2.311, "share_of_its_oxygens_on_Si": 0.64, "share_of_its_oxygens_on_Hf": 0.55}}, "Si_O_Si_bridges": 40, "oxygens_on_one_Si": 16, "O_O_bonds": 0}, "structure_from_the_learned_potentials": {"cell_angstrom": [10.5, 10.5, 28.0], "elements": "O O O O O O Si O O O O Si O Si O O O O O O Si Si O O O Si O O Si Si O O Si O O O Si Si O O O Si O Si O Si O O O O O Si Si Si O O Si Si O Si O Si O Si O O O Si O O O Si O Hf Hf O O Hf O Hf Hf O O Hf O O Hf O O O O O Hf Hf Hf O O O O O O Hf O Hf O O O Hf O Hf O Hf Hf Hf O O Hf O O O O O O Hf O O O O O O O O Hf O O O Hf Hf O O Hf Hf O O Th Be Be O O Be O O O O Be O Be O Th Be O O", "tags": "011100101001001010101011100101000010110010110100011001110010010011011101122211221122222221111111222122221222111221111121211112221121122121222111111111111111111111", "positions_angstrom": [[5.513, 0.102, 5.419], [9.716, 0.635, 9.75], [8.82, 4.405, 10.798], [6.246, 7.036, 10.221], [1.048, 9.253, 6.182], [4.401, 6.578, 8.307], [4.311, 3.546, 9.493], [0.268, 1.223, 5.377], [5.222, 7.268, 18.953], [9.171, 1.807, 7.364], [7.974, 6.078, 5.249], [4.234, 5.13, 12.006], [6.774, 4.021, 6.228], [9.333, 6.546, 7.991], [5.838, 1.555, 12.432], [2.059, 8.61, 8.496], [9.089, 9.316, 11.841], [5.366, 3.629, 8.309], [9.338, 6.703, 9.6], [2.837, 3.448, 8.869], [5.166, 7.658, 9.257], [8.251, 4.642, 6.028], [4.488, 4.846, 10.452], [7.995, 6.592, 12.066], [0.951, 3.982, 13.699], [6.03, 10.327, 8.433], [4.247, 4.987, 6.265], [6.437, 0.293, 9.921], [10.263, 1.562, 8.516], [2.492, 8.757, 10.018], [8.074, 7.434, 7.436], [4.642, 2.486, 6.01], [9.298, 1.867, 5.744], [9.106, 3.44, 5.306], [8.258, 1.331, 11.798], [2.879, 0.58, 5.918], [4.34, 2.172, 12.104], [1.49, 6.199, 11.211], [4.71, 0.629, 7.892], [7.489, 8.835, 5.323], [0.345, 0.847, 12.081], [4.408, 0.924, 6.302], [1.588, 7.764, 10.918], [1.904, 0.242, 12.102], [7.22, 0.104, 7.379], [0.548, 4.444, 15.148], [5.75, 8.758, 8.196], [9.016, 5.047, 7.417], [2.831, 7.26, 6.362], [3.084, 1.259, 12.583], [2.208, 10.245, 10.601], [1.318, 0.357, 6.298], [1.547, 7.996, 7.088], [1.502, 3.772, 9.679], [1.544, 3.256, 11.191], [1.47, 5.404, 9.787], [7.268, 7.373, 6.003], [4.265, 6.544, 6.685], [1.881, 9.494, 13.118], [5.257, 3.793, 6.697], [1.049, 0.831, 7.835], [1.14, 8.754, 14.345], [5.643, 7.14, 6.043], [7.098, 10.354, 5.767], [4.438, 2.288, 10.5], [4.046, 8.402, 10.198], [0.276, 7.023, 7.371], [9.434, 0.248, 11.312], [2.751, 5.803, 12.216], [0.212, 3.04, 9.032], [8.124, 0.929, 5.105], [9.064, 5.979, 11.022], [2.514, 4.379, 18.902], [0.459, 1.791, 22.464], [0.46, 7.046, 22.462], [5.712, 2.944, 22.885], [9.095, 10.063, 19.169], [8.731, 6.676, 16.428], [9.213, 8.195, 22.887], [9.21, 9.63, 21.358], [0.628, 0.448, 18.701], [10.089, 8.398, 14.148], [2.205, 8.193, 22.888], [7.459, 7.047, 22.467], [7.459, 0.541, 20.877], [3.959, 0.541, 20.875], [2.21, 4.38, 21.365], [5.71, 8.195, 22.895], [9.21, 5.753, 22.836], [0.165, 3.102, 16.026], [8.005, 5.4, 17.647], [8.786, 1.174, 14.68], [6.446, 9.443, 15.704], [7.084, 0.951, 18.904], [4.285, 1.268, 16.674], [4.985, 5.045, 16.834], [7.463, 3.268, 21.071], [3.96, 5.792, 20.88], [0.463, 5.784, 20.882], [7.375, 8.706, 14.017], [0.461, 3.258, 21.073], [3.959, 7.043, 22.466], [5.707, 0.503, 22.832], [2.209, 9.628, 21.357], [8.109, 3.758, 13.463], [0.46, 8.508, 21.064], [2.212, 5.751, 22.837], [5.711, 4.384, 21.361], [0.22, 2.29, 18.339], [1.872, 3.182, 17.425], [5.674, 4.391, 19.257], [5.709, 9.632, 21.363], [9.213, 4.382, 21.364], [6.7, 3.955, 17.561], [5.739, 9.948, 19.273], [10.059, 0.059, 17.04], [4.196, 5.593, 18.716], [4.625, 9.67, 16.848], [2.208, 2.94, 22.893], [8.117, 2.589, 18.309], [3.96, 3.266, 21.076], [1.996, 7.396, 14.871], [10.438, 7.228, 17.283], [4.233, 8.843, 18.627], [5.341, 7.715, 15.109], [9.209, 0.501, 22.831], [3.961, 8.515, 21.078], [0.459, 0.534, 20.879], [3.259, 7.09, 17.338], [7.92, 8.468, 16.827], [7.459, 5.794, 20.883], [5.347, 6.113, 12.673], [7.189, 2.046, 14.079], [9.21, 2.943, 22.89], [5.708, 5.753, 22.835], [2.09, 9.216, 18.793], [7.46, 1.797, 22.46], [1.574, 8.134, 17.013], [7.459, 8.515, 21.076], [2.208, 0.498, 22.829], [3.959, 1.793, 22.461], [9.137, 1.855, 16.589], [7.568, 0.284, 17.091], [3.356, 2.848, 16.052], [3.812, 6.069, 15.214], [6.629, 7.299, 14.228], [6.768, 1.019, 11.185], [1.771, 4.987, 16.086], [5.555, 2.002, 17.964], [8.841, 8.717, 13.259], [0.025, 5.926, 11.887], [7.408, 6.139, 14.852], [4.278, 3.676, 12.804], [9.694, 5.348, 15.065], [8.305, 5.068, 14.243], [1.472, 9.602, 15.707], [6.517, 6.617, 11.613], [2.522, 1.218, 17.867], [10.047, 3.223, 12.174], [8.752, 9.696, 17.574], [5.739, 0.813, 15.132], [7.352, 2.997, 15.867]]}, "structure_after_r2SCAN": {"cell_angstrom": [10.5, 10.5, 28.0], "elements": "O O O O O O Si O O O O Si O Si O O O O O O Si Si O O O Si O O Si Si O O Si O O O Si Si O O O Si O Si O Si O O O O O Si Si Si O O Si Si O Si O Si O Si O O O Si O O O Si O Hf Hf O O Hf O Hf Hf O O Hf O O Hf O O O O O Hf Hf Hf O O O O O O Hf O Hf O O O Hf O Hf O Hf Hf Hf O O Hf O O O O O O Hf O O O O O O O O Hf O O O Hf Hf O O Hf Hf O O Th Be Be O O Be O O O O Be O Be O Th Be O O", "tags": "011100101001001010101011100101000010110010110100011001110010010011011101122211221122222221111111222122221222111221111121211112221121122121222111111111111111111111", "positions_angstrom": [[5.513, 0.102, 5.419], [9.687, 0.641, 9.735], [8.699, 4.515, 10.873], [6.28, 7.033, 10.189], [1.048, 9.253, 6.182], [4.401, 6.578, 8.307], [4.31, 3.522, 9.491], [0.268, 1.223, 5.377], [4.683, 6.907, 18.992], [9.171, 1.807, 7.364], [7.974, 6.078, 5.249], [4.302, 5.074, 12.022], [6.774, 4.021, 6.228], [9.333, 6.546, 7.991], [5.686, 1.379, 12.419], [2.059, 8.61, 8.496], [8.86, 9.234, 11.685], [5.366, 3.629, 8.309], [9.386, 6.712, 9.6], [2.837, 3.448, 8.869], [5.179, 7.657, 9.247], [8.251, 4.642, 6.028], [4.508, 4.812, 10.466], [8.086, 6.785, 12.075], [0.645, 3.822, 13.781], [6.03, 10.327, 8.433], [4.247, 4.987, 6.265], [6.404, 0.258, 9.923], [10.263, 1.562, 8.516], [2.502, 8.723, 10.024], [8.074, 7.434, 7.436], [4.642, 2.486, 6.01], [9.298, 1.867, 5.744], [9.106, 3.44, 5.306], [8.169, 1.267, 11.758], [2.879, 0.58, 5.918], [4.231, 2.086, 12.094], [1.539, 6.14, 11.258], [4.71, 0.629, 7.892], [7.489, 8.835, 5.323], [0.218, 0.74, 12.082], [4.408, 0.924, 6.302], [1.664, 7.693, 10.943], [1.781, 0.151, 12.14], [7.22, 0.104, 7.379], [0.136, 4.151, 15.242], [5.75, 8.758, 8.196], [9.016, 5.047, 7.417], [2.831, 7.26, 6.362], [2.952, 1.212, 12.592], [2.156, 10.179, 10.644], [1.318, 0.357, 6.298], [1.547, 7.996, 7.088], [1.506, 3.726, 9.719], [1.477, 3.206, 11.228], [1.503, 5.356, 9.837], [7.268, 7.373, 6.003], [4.265, 6.544, 6.685], [1.724, 9.413, 13.172], [5.257, 3.793, 6.697], [1.049, 0.831, 7.835], [0.818, 8.596, 14.268], [5.643, 7.14, 6.043], [7.098, 10.354, 5.767], [4.379, 2.258, 10.5], [4.066, 8.401, 10.196], [0.276, 7.023, 7.371], [9.316, 0.161, 11.265], [2.802, 5.724, 12.281], [0.196, 3.039, 9.05], [8.124, 0.929, 5.105], [9.125, 6.055, 11.051], [2.023, 3.981, 18.945], [-0.059, 1.365, 22.481], [-0.058, 6.62, 22.479], [5.194, 2.518, 22.903], [8.548, 9.698, 19.173], [8.192, 6.317, 16.5], [8.695, 7.769, 22.904], [8.692, 9.205, 21.376], [0.172, 0.059, 18.737], [9.808, 8.254, 13.918], [1.686, 7.767, 22.906], [6.941, 6.621, 22.484], [6.941, 0.116, 20.895], [3.441, 0.115, 20.893], [1.692, 3.954, 21.383], [5.192, 7.769, 22.912], [8.692, 5.327, 22.853], [-0.26, 2.769, 16.034], [7.499, 5.029, 17.724], [8.428, 0.832, 14.751], [6.022, 9.071, 15.549], [6.631, 0.516, 18.902], [3.856, 0.885, 16.599], [4.502, 4.689, 16.873], [6.945, 2.842, 21.088], [3.441, 5.367, 20.898], [-0.056, 5.358, 20.9], [6.957, 8.354, 13.89], [-0.057, 2.832, 21.09], [3.441, 6.618, 22.484], [5.188, 0.078, 22.85], [1.69, 9.202, 21.374], [7.922, 3.478, 13.475], [-0.059, 8.082, 21.081], [1.694, 5.325, 22.854], [5.193, 3.958, 21.378], [-0.271, 1.893, 18.326], [1.426, 2.775, 17.46], [5.146, 4.0, 19.284], [5.191, 9.206, 21.38], [8.695, 3.956, 21.382], [6.207, 3.564, 17.616], [5.234, 9.574, 19.285], [9.642, -0.373, 17.083], [3.687, 5.222, 18.736], [4.195, 9.302, 16.806], [1.689, 2.514, 22.911], [7.628, 2.211, 18.366], [3.442, 2.84, 21.093], [1.585, 7.175, 14.824], [9.919, 6.992, 17.223], [3.742, 8.494, 18.58], [4.892, 7.343, 15.044], [8.69, 0.075, 22.848], [3.442, 8.089, 21.095], [-0.059, 0.108, 20.896], [2.74, 6.773, 17.339], [7.404, 8.126, 16.794], [6.94, 5.368, 20.9], [5.465, 6.069, 12.61], [6.928, 1.799, 14.124], [8.692, 2.517, 22.908], [5.19, 5.327, 22.852], [1.587, 8.861, 18.783], [6.942, 1.372, 22.477], [1.069, 7.866, 16.954], [6.941, 8.089, 21.093], [1.69, 0.073, 22.846], [3.44, 1.368, 22.479], [8.717, 1.49, 16.672], [7.162, -0.052, 17.064], [2.874, 2.471, 16.056], [3.29, 5.752, 15.276], [6.131, 6.871, 14.084], [6.691, 0.928, 11.21], [1.328, 4.691, 16.21], [5.106, 1.608, 17.903], [8.506, 8.292, 12.976], [0.062, 5.908, 11.912], [7.009, 5.806, 14.833], [4.29, 3.606, 12.81], [9.296, 5.068, 15.174], [7.97, 4.74, 14.331], [1.103, 9.378, 15.68], [6.59, 6.688, 11.582], [2.062, 0.853, 17.906], [9.87, 3.146, 12.109], [8.274, 9.333, 17.545], [5.352, 0.501, 15.099], [6.991, 2.721, 15.894]]}, "run_times": ["melt and quench of 2 cells with the learned potential PET-MAD, 64 runs (162 atoms): 2,350 to 7,315 s each on 4 vCPUs (AMD EPYC, Intel Xeon).", "r²SCAN relaxation, 128 runs (162 atoms): 141 to 1,270 s each on 16 vCPUs (AMD EPYC, Intel Xeon).", "HSE06 single point, 4 runs (162 atoms): 645 to 1,052 s each on 16 vCPUs (AMD EPYC, Intel Xeon)."]}